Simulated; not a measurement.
{"formula": "Ba7Ru4O15Br2", "space_group": "R-3m", "property": "Mössbauer parameters", "of": {"nucleus": "99Ru"}, "method": {"name": "r²SCAN", "program": "dft", "known_error": "In our tests its isomer shifts missed 11 measured ones by 0.06 mm/s on average, of a range of 1.9."}, "notes": ["The parameters are for atoms at rest. Velocities are for the γ ray of 89.4 keV. The coupling is eQVzz, for the excited level's tabulated quadrupole moment Q of +231 mb (Stone, IAEA, INDC(NDS)-0833, 2021). A site's number counts its element's sites in the structure's order.", "The hyperfine field rests on the calculated magnetic order, leaves out its orbital and dipolar parts, which can be as large, and isn't given as a value. In our tests on two oxides, with parallel spins, it was 0.9 and 2.9 times the measured one.", "The isomer shift is against Ru metal, from the density at the nucleus by a straight line that is fitted to the measured shifts of 11 sites. Four of those are complex ions, which we calculated in salts of our own choice. We haven't compared this nucleus's calculated couplings with measured ones.", "The gradients are those of the magnetic state, whose order, uneven filling of the orbitals or slight distortion can give a site a gradient or an asymmetry that the structure's symmetry forbids.", "The gradient at Ru depends on how its open d shell is filled, which spin–orbit coupling, left out here, can change. In our tests on four salts of Fe with nearly degenerate d orbitals, the splittings were mostly 1.6 to 3 times too large.", "The remaining notes are on the crystal's structure and ground state.", "Without a U, r²SCAN can turn an insulating oxide or halide with moments into a metal.", "r²SCAN can give a metal moments that are too large, or that the real one lacks, and can choose the wrong order."], "caution": "The crystal's structure or ground state is in some doubt; see the notes after the results.", "values": {"sites": {"Ru1": {"isomer_shift_mm_per_s": -0.29, "quadrupole_coupling_mm_per_s": -0.01, "Vzz_1e21_V_per_m2": -0.124, "asymmetry": 0, "Vzz_axis": "along c", "contact_hyperfine_field_T": null}, "Ru2": {"isomer_shift_mm_per_s": 0.04, "quadrupole_coupling_mm_per_s": -0.08, "Vzz_1e21_V_per_m2": -1.02, "asymmetry": 0, "Vzz_axis": "along c", "contact_hyperfine_field_T": null}}, "mean_isomer_shift_mm_per_s": -0.13}, "structure": {"cell": {"a": 5.816, "c": 52.951}, "sites": [["Ba", "3a", 0, 0, 0], ["Ba", "6c", 0, 0, 0.0814], ["Ba", "6c", 0, 0, 0.2089], ["Ba", "6c", 0, 0, 0.2876], ["Ru", "6c", 0, 0, 0.3535], ["Ru", "6c", 0, 0, 0.4047], ["O", "9e", 0.5, 0, 0], ["O", "18h", 0.1513, 0.8487, 0.6221], ["O", "18h", 0.1604, 0.8396, 0.4226], ["Br", "6c", 0, 0, 0.1439]], "relaxed_in": "r²SCAN", "starting_structure": "a measured one from the Crystallography Open Database"}, "ground_state": {"method": "r²SCAN", "program": "dft", "energy_above_hull_meV_per_atom": 0, "magnetic_order": "ferrimagnetic", "kind_of_order_is_decided_in_this_method": false}, "notes_on_the_results": {"notes": ["At Ru1 the calculation gives a contact hyperfine field of +31.9 T, counted as positive along the crystal's net spin moment.", "At Ru2 the calculation gives a contact hyperfine field of −47.1 T, counted as positive along the crystal's net spin moment.", "By Löwdin's projections, Ru1's d orbitals hold 6.28 electrons, and dxy + dx²−y² − (dxz + dyz)/2 − dz² is +0.02, with z along the axis of Vzz; Ru2's d orbitals hold 6.05 electrons, and dxy + dx²−y² − (dxz + dyz)/2 − dz² is −0.01, with z along the axis of Vzz. These counts move charge from anions to cations, so they compare only between sites with like neighbours, and to about 0.03 electron. A positive imbalance makes Vzz more positive, but uneven p orbitals, which aren't counted, often outweigh it.", "The remaining notes are on the crystal's structure and ground state.", "The magnetic order is undecided, since the lowest states are too close to rank with confidence.", "The Ru ions lie on a symmetry axis and, by a rough count from the net moment, may have their d level partly filled, and no run started from a Jahn–Teller distortion that alternates from ion to ion. So r²SCAN could have missed a gap that needs such a distortion, or an order of the orbitals or charges.", "The ground state leaves out spin–orbit coupling, which is strong on Ru, and can change or remove the moments, and with them the order and any gap."]}, "run_times": {"this_property": ["r²SCAN single point with electric field gradients, 2 runs (28 atoms, spin-polarised): 47 s (98 k-points) and 50 s (196 k-points) on 16 vCPUs (AMD EPYC).", "r²SCAN single point (28 atoms, 200 k-points, spin-polarised): 65 s on 16 vCPUs (AMD EPYC).", "Together these used 43 vCPU-minutes."]}}